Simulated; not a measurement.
{"formula": "Na2ZrGeTe4", "space_group": "P2/m", "property": "band gap", "method": {"name": "HSE06, without phonons or spin–orbit coupling, but for the values that name the coupling", "program": "dft", "known_error": "In our tests on 27 semiconductors to which it gave under 1 eV, HSE06 missed the measured gap by 0.2 eV on average."}, "notes": ["The change that spin–orbit coupling makes to the gap is from HSE06 made self-consistent with it.", "Coordinates of k are in the reciprocal axes of the conventional cell."], "values": {"band_gap_eV": 0.49, "gap_type": "indirect", "valence_top_at": "zone-boundary point k = (0, 0.5, 0)", "conduction_bottom_at": "Γ", "least_direct_gap_eV": 0.71, "least_direct_gap_at": "zone-boundary point k = (0.5, 0, −0.5)", "band_gap_with_spin_orbit_eV": 0.46, "least_direct_gap_with_spin_orbit_eV": 0.62}, "structure": {"cell": {"a": 7.421, "b": 4.219, "c": 7.689, "beta": 107.69}, "sites": [["Na", "1a", 0, 0, 0], ["Na", "1e", 0.5, 0.5, 0], ["Zr", "1f", 0, 0.5, 0.5], ["Ge", "1g", 0.5, 0, 0.5], ["Te", "2m", 0.2387, 0, 0.7203], ["Te", "2n", 0.2537, 0.5, 0.2786]], "relaxed_in": "r²SCAN+rVV10", "starting_structure": "a calculated one from the Alexandria database"}, "ground_state": {"method": "r²SCAN+rVV10", "program": "dft", "energy_above_hull_meV_per_atom": 21, "band_gap_eV": 0.22, "band_gap_with_spin_orbit_eV": 0.21, "magnetic_order": "none"}, "notes_on_the_results": {"notes": ["The coupling changes the ground state's gap by at most a third, and on average narrows its direct gaps by under a third of the least one, so the bands are taken not to be inverted by it."]}, "run_times": {"this_property": ["HSE06 single point with band energies, 6 runs (8 atoms): from 14 s (30 k-points, bands at 6 k-points) to 40 s (72 k-points, bands at 5 k-points) on 16 vCPUs (Intel Xeon), summing to 2.4 min.", "HSE06+SOC single point with band energies, 2 runs (8 atoms, 45 k-points): 2.6 min (bands at 7 k-points) and 2.7 min (bands at 2 k-points) on 16 vCPUs (Intel Xeon).", "Together these used 2.1 vCPU-hours."]}}